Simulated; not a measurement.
{"formula": "RhTiRuO6", "space_group": "P-31c", "property": "band gap", "method": {"name": "HSE06, without phonons or spin–orbit coupling", "program": "dft", "known_error": "In our one test on a magnet of a 4d or 5d metal HSE06's gap was about 2 eV wider than the measured one, and in 44 magnetic insulators of 3d metals it missed by 0.7 eV on average."}, "notes": ["Whether the gap is direct is judged in the zone of the magnetic cell, which is twice as large as the crystal's primitive cell and folds its bands.", "The remaining notes are on the crystal's structure and ground state.", "Without a U, r²SCAN can turn an insulating oxide or halide with moments into a metal.", "r²SCAN can give a metal moments that are too large, or that the real one lacks, and can choose the wrong order."], "caution": "Some of these results are doubtful; see the notes after them.", "structure": {"cell": {"a": 4.918, "c": 8.772}, "sites": [["Rh", "2c", "1/3", "2/3", 0.25], ["Ti", "2d", "2/3", "1/3", 0.25], ["Ru", "2b", 0, 0, 0], ["O", "12i", 0.0108, 0.3339, 0.6247]], "relaxed_in": "r²SCAN", "starting_structure": "a calculated one from the Alexandria database"}, "values": {"band_gap_eV": 0.96, "gap_type": "indirect", "least_direct_gap_eV": 1.24}, "ground_state": {"method": "r²SCAN", "program": "dft", "energy_above_hull_meV_per_atom": 76, "band_gap_eV": 0.0, "magnetic_order": "antiferromagnetic"}, "notes_on_the_results": {"notes": ["HSE06 can hold up moments and open a false gap in a compound of a 4d or 5d metal that is really a metal, as many ruthenates and molybdates are.", "The structure was relaxed as a metal's, since r²SCAN leaves it no gap.", "The remaining notes are on the crystal's structure and ground state.", "A non-collinear magnetic order, of which none was calculated, is likely to be lower.", "The ground state leaves out spin–orbit coupling, which is strong on Ru, and can change or remove the moments, and with them the order and any gap."]}, "run_times": {"this_property": ["HSE06 single point with band energies, 2 runs (36 atoms, 54 k-points, bands at 6 k-points, spin-polarised): 94 s to 2.1 min each on 32 vCPUs (AMD EPYC).", "PBEsol+U single point, 6 runs (36 atoms, 12 k-points, spin-polarised): 12 to 22 s each on 4 vCPUs (AMD EPYC), summing to 1.8 min.", "PBEsol+U search for the lowest filling of the orbitals (36 atoms, 12 k-points, spin-polarised, light settings): 40 s on 4 vCPUs (AMD EPYC).", "Together these used 2.1 vCPU-hours."]}}